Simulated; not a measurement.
{"material": "amorphous Y₀.₉Zn₀.₁O₁.₄₅ on GaN", "family": "amorphous insulators on GaN and silicon carbide", "design": {"channel": "GaN", "host": "Y", "guest": "Zn", "share": 0.1, "nitrogen": 0}, "what": "one periodic stack of amorphous Y₀.₉Zn₀.₁O₁.₄₅ and GaN(0001), with two interfaces", "formula": "Ga120Y38Zn4H18N120O70", "method": "Quenched from the melt with the learned potential PET-MAD, and partly relaxed in r²SCAN with the channel's inner planes held. The barriers use this stack's line-up, HSE06 edges for the channel, and dielectric-dependent PBE0 edges for the vibrating glass. The channel is two mirrored halves, whose backs are capped with hydrogen and face each other across a gap.", "check_against_measurements": {"summary": "Barriers for holes were compared with 18 photoemission values from three groups, mostly of simple oxides on GaN. A change of insulator within one group's values was 0.63 eV off, against 1.03 eV for predicting no change, but among the metal oxides alone it was hardly better than predicting no change. Barriers for electrons failed the same check (1.6 eV off, no better than no change), and oxynitrides, the interface's own dipole and the other properties are unchecked.", "properties": {"barrier for holes": {"bar": "missed, with an error in a change of 0.63 eV, where 0.5 was allowed and predicting no change gives 1.03", "least_change_taken_as_resolved": "0.65 eV"}}, "failed": {"barrier for electrons": "an error in a change of 1.63 eV, against a bar of 0.50 and 1.60 for predicting no change"}}, "known_limit": "Against 12 measured cases on GaN and SiC, ten of this method's conduction edges were within about 0.8 eV, as often high as low. MgO's was about 3 eV too low, and that of an oxide of Al and Ti 1.5 eV too high. So a change in the barrier for electrons between insulators was no better than predicting none.", "caveats": ["By our own rule, a cell is partly crystallised if its cations' strongest Bragg peak is over half a perfect crystal's. Glassy ones have 0.15 to 0.4 of it, and some lie between.", "The hybrid's gaps of these glasses can miss those of real films by about 2 eV either way. Silica's is 9.9 eV against a measured 8.9 (Afanas'ev and Stesmans, 2000), and MgO's barriers on GaN are 2.3 eV for holes and 0.1 for electrons, against a measured 1.2 and 2.8 (Supardan and colleagues, 2019)."], "quench_ps": 13.8, "partly_crystallised": false, "strongest_bragg_peak_of_the_cations": 0.26, "barriers_ev": {"electrons": 1.218, "holes": 1.046}, "r2scan_gap_at_one_k_point_ev": 2.391, "largest_force_left_ev_angstrom": 0.179, "structure_from_learned_potential": {"lattice_angstrom": [[9.567, 5.524, 0.0], [-9.567, 5.524, 0.0], [0.0, 0.0, 47.609]], "sites_fractional": [["Ga", 0.0006, 0.5015, 0.5875], ["Ga", 0.1662, 0.833, 0.582], ["Ga", 0.9976, 0.9993, 0.5896], ["Ga", 0.1685, 0.3362, 0.589], ["Ga", 0.3367, 0.6698, 0.5922], ["Ga", 0.3306, 0.166, 0.5899], ["Ga", 0.4996, 0.5009, 0.5822], ["Ga", 0.6671, 0.836, 0.5931], ["Ga", 0.5007, 0.0007, 0.5911], ["Ga", 0.6644, 0.3289, 0.5893], ["Ga", 0.8292, 0.6645, 0.5893], ["Ga", 0.8418, 0.1753, 0.5913], ["N", 0.1715, 0.6687, 0.5752], ["N", 0.3348, 0.0012, 0.5759], ["N", 0.1655, 0.1662, 0.5757], ["N", 0.3349, 0.5051, 0.5753], ["N", 0.5011, 0.8342, 0.5772], ["N", 0.4976, 0.3319, 0.5755], ["N", 0.6655, 0.671, 0.5758], ["N", 0.832, 0.0009, 0.5769], ["N", 0.6678, 0.1647, 0.5762], ["N", 0.8301, 0.4987, 0.5754], ["N", 0.9976, 0.831, 0.5754], ["N", 0.0032, 0.3366, 0.575], ["Ga", 0.1678, 0.6653, 0.534], ["Ga", 0.3359, 0.0018, 0.5343], ["Ga", 0.1663, 0.1665, 0.5351], ["Ga", 0.3317, 0.5008, 0.5342], ["Ga", 0.5007, 0.8334, 0.5361], ["Ga", 0.5, 0.3318, 0.5341], ["Ga", 0.668, 0.6697, 0.5344], ["Ga", 0.8323, 0.0003, 0.5359], ["Ga", 0.6675, 0.1659, 0.5354], ["Ga", 0.8326, 0.4995, 0.5348], ["Ga", 0.9983, 0.8334, 0.534], ["Ga", 0.9994, 0.3324, 0.5346], ["N", 0.0, 0.5, 0.5213], ["N", 0.1667, 0.8333, 0.5213], ["N", 0.0, 0.0, 0.5213], ["N", 0.1667, 0.3333, 0.5213], ["N", 0.3333, 0.6667, 0.5213], ["N", 0.3333, 0.1667, 0.5213], ["N", 0.5, 0.5, 0.5213], ["N", 0.6667, 0.8333, 0.5213], ["N", 0.5, 0.0, 0.5213], ["N", 0.6667, 0.3333, 0.5213], ["N", 0.8333, 0.6667, 0.5213], ["N", 0.8333, 0.1667, 0.5213], ["Ga", 0.0, 0.5, 0.4802], ["Ga", 0.1667, 0.8333, 0.4802], ["Ga", 0.0, 0.0, 0.4802], ["Ga", 0.1667, 0.3333, 0.4802], ["Ga", 0.3333, 0.6667, 0.4802], ["Ga", 0.3333, 0.1667, 0.4802], ["Ga", 0.5, 0.5, 0.4802], ["Ga", 0.6667, 0.8333, 0.4802], ["Ga", 0.5, 0.0, 0.4802], ["Ga", 0.6667, 0.3333, 0.4802], ["Ga", 0.8333, 0.6667, 0.4802], ["Ga", 0.8333, 0.1667, 0.4802], ["N", 0.1667, 0.6667, 0.4668], ["N", 0.3333, 1.0, 0.4668], ["N", 0.1667, 0.1667, 0.4668], ["N", 0.3333, 0.5, 0.4668], ["N", 0.5, 0.8333, 0.4668], ["N", 0.5, 0.3333, 0.4668], ["N", 0.6667, 0.6667, 0.4668], ["N", 0.8333, 1.0, 0.4668], ["N", 0.6667, 0.1667, 0.4668], ["N", 0.8333, 0.5, 0.4668], ["N", 0.0, 0.8333, 0.4668], ["N", 1.0, 0.3333, 0.4668], ["Ga", 0.1667, 0.6667, 0.4257], ["Ga", 0.3333, 1.0, 0.4257], ["Ga", 0.1667, 0.1667, 0.4257], ["Ga", 0.3333, 0.5, 0.4257], ["Ga", 0.5, 0.8333, 0.4257], ["Ga", 0.5, 0.3333, 0.4257], ["Ga", 0.6667, 0.6667, 0.4257], ["Ga", 0.8333, 1.0, 0.4257], ["Ga", 0.6667, 0.1667, 0.4257], ["Ga", 0.8333, 0.5, 0.4257], ["Ga", 0.0, 0.8333, 0.4257], ["Ga", 1.0, 0.3333, 0.4257], ["N", 0.0, 0.5, 0.4122], ["N", 0.1667, 0.8333, 0.4122], ["N", 0.0, 0.0, 0.4122], ["N", 0.1667, 0.3333, 0.4122], ["N", 0.3333, 0.6667, 0.4122], ["N", 0.3333, 0.1667, 0.4122], ["N", 0.5, 0.5, 0.4122], ["N", 0.6667, 0.8333, 0.4122], ["N", 0.5, 0.0, 0.4122], ["N", 0.6667, 0.3333, 0.4122], ["N", 0.8333, 0.6667, 0.4122], ["N", 0.8333, 0.1667, 0.4122], ["Ga", 0.0, 0.5, 0.3711], ["Ga", 0.1667, 0.8333, 0.3711], ["Ga", 0.0, 0.0, 0.3711], ["Ga", 0.1667, 0.3333, 0.3711], ["Ga", 0.3333, 0.6667, 0.3711], ["Ga", 0.3333, 0.1667, 0.3711], ["Ga", 0.5, 0.5, 0.3711], ["Ga", 0.6667, 0.8333, 0.3711], ["Ga", 0.5, 0.0, 0.3711], ["Ga", 0.6667, 0.3333, 0.3711], ["Ga", 0.8333, 0.6667, 0.3711], ["Ga", 0.8333, 0.1667, 0.3711], ["N", 0.1667, 0.6667, 0.3577], ["N", 0.3333, 1.0, 0.3577], ["N", 0.1667, 0.1667, 0.3577], ["N", 0.3333, 0.5, 0.3577], ["N", 0.5, 0.8333, 0.3577], ["N", 0.5, 0.3333, 0.3577], ["N", 0.6667, 0.6667, 0.3577], ["N", 0.8333, 1.0, 0.3577], ["N", 0.6667, 0.1667, 0.3577], ["N", 0.8333, 0.5, 0.3577], ["N", 0.0, 0.8333, 0.3577], ["N", 1.0, 0.3333, 0.3577], ["H", 0.3333, 1.0, 0.3363], ["H", 0.1667, 0.1667, 0.3363], ["H", 0.3333, 0.5, 0.3363], ["H", 0.5, 0.8333, 0.3363], ["H", 0.6667, 0.6667, 0.3363], ["H", 0.6667, 0.1667, 0.3363], ["H", 0.8333, 0.5, 0.3363], ["H", 0.0, 0.8333, 0.3363], ["H", 1.0, 0.3333, 0.3363], ["Ga", 0.0052, 0.4949, 0.9975], ["Ga", 0.1621, 0.8345, 0.0004], ["Ga", 0.9965, 0.9977, 0.0093], ["Ga", 0.1617, 0.3287, 0.9996], ["Ga", 0.3334, 0.6752, 0.9984], ["Ga", 0.3352, 0.1635, 0.0024], ["Ga", 0.5002, 0.4975, 0.9994], ["Ga", 0.6621, 0.8286, 0.9965], ["Ga", 0.5038, 0.004, 0.0003], ["Ga", 0.6806, 0.3389, 0.002], ["Ga", 0.8304, 0.6679, 0.9977], ["Ga", 0.8295, 0.1623, 0.9997], ["N", 0.1638, 0.6667, 0.0128], ["N", 0.3336, 0.9969, 0.0143], ["N", 0.1668, 0.1653, 0.0146], ["N", 0.3311, 0.5007, 0.0111], ["N", 0.5029, 0.8356, 0.0129], ["N", 0.5046, 0.3336, 0.0135], ["N", 0.6641, 0.6654, 0.0124], ["N", 0.8271, 0.9934, 0.0137], ["N", 0.6689, 0.167, 0.0147], ["N", 0.8449, 0.5098, 0.0132], ["N", 0.994, 0.8295, 0.0146], ["N", 0.9973, 0.328, 0.0134], ["Ga", 0.166, 0.6658, 0.0539], ["Ga", 0.3338, 0.999, 0.0549], ["Ga", 0.1686, 0.1687, 0.0559], ["Ga", 0.3335, 0.501, 0.0535], ["Ga", 0.5005, 0.8334, 0.0539], ["Ga", 0.5016, 0.3343, 0.0546], ["Ga", 0.6669, 0.6671, 0.0536], ["Ga", 0.8294, 0.9988, 0.0553], ["Ga", 0.6666, 0.1665, 0.055], ["Ga", 0.8362, 0.5023, 0.0541], ["Ga", 0.9991, 0.83, 0.0557], ["Ga", 0.9993, 0.3332, 0.0543], ["N", 0.0, 0.5, 0.068], ["N", 0.1667, 0.8333, 0.068], ["N", 0.0, 0.0, 0.068], ["N", 0.1667, 0.3333, 0.068], ["N", 0.3333, 0.6667, 0.068], ["N", 0.3333, 0.1667, 0.068], ["N", 0.5, 0.5, 0.068], ["N", 0.6667, 0.8333, 0.068], ["N", 0.5, 0.0, 0.068], ["N", 0.6667, 0.3333, 0.068], ["N", 0.8333, 0.6667, 0.068], ["N", 0.8333, 0.1667, 0.068], ["Ga", 0.0, 0.5, 0.1091], ["Ga", 0.1667, 0.8333, 0.1091], ["Ga", 0.0, 0.0, 0.1091], ["Ga", 0.1667, 0.3333, 0.1091], ["Ga", 0.3333, 0.6667, 0.1091], ["Ga", 0.3333, 0.1667, 0.1091], ["Ga", 0.5, 0.5, 0.1091], ["Ga", 0.6667, 0.8333, 0.1091], ["Ga", 0.5, 0.0, 0.1091], ["Ga", 0.6667, 0.3333, 0.1091], ["Ga", 0.8333, 0.6667, 0.1091], ["Ga", 0.8333, 0.1667, 0.1091], ["N", 0.1667, 0.6667, 0.1226], ["N", 0.3333, 1.0, 0.1226], ["N", 0.1667, 0.1667, 0.1226], ["N", 0.3333, 0.5, 0.1226], ["N", 0.5, 0.8333, 0.1226], ["N", 0.5, 0.3333, 0.1226], ["N", 0.6667, 0.6667, 0.1226], ["N", 0.8333, 1.0, 0.1226], ["N", 0.6667, 0.1667, 0.1226], ["N", 0.8333, 0.5, 0.1226], ["N", 0.0, 0.8333, 0.1226], ["N", 1.0, 0.3333, 0.1226], ["Ga", 0.1667, 0.6667, 0.1637], ["Ga", 0.3333, 1.0, 0.1637], ["Ga", 0.1667, 0.1667, 0.1637], ["Ga", 0.3333, 0.5, 0.1637], ["Ga", 0.5, 0.8333, 0.1637], ["Ga", 0.5, 0.3333, 0.1637], ["Ga", 0.6667, 0.6667, 0.1637], ["Ga", 0.8333, 1.0, 0.1637], ["Ga", 0.6667, 0.1667, 0.1637], ["Ga", 0.8333, 0.5, 0.1637], ["Ga", 0.0, 0.8333, 0.1637], ["Ga", 1.0, 0.3333, 0.1637], ["N", 0.0, 0.5, 0.1771], ["N", 0.1667, 0.8333, 0.1771], ["N", 0.0, 0.0, 0.1771], ["N", 0.1667, 0.3333, 0.1771], ["N", 0.3333, 0.6667, 0.1771], ["N", 0.3333, 0.1667, 0.1771], ["N", 0.5, 0.5, 0.1771], ["N", 0.6667, 0.8333, 0.1771], ["N", 0.5, 0.0, 0.1771], ["N", 0.6667, 0.3333, 0.1771], ["N", 0.8333, 0.6667, 0.1771], ["N", 0.8333, 0.1667, 0.1771], ["Ga", 0.0, 0.5, 0.2182], ["Ga", 0.1667, 0.8333, 0.2182], ["Ga", 0.0, 0.0, 0.2182], ["Ga", 0.1667, 0.3333, 0.2182], ["Ga", 0.3333, 0.6667, 0.2182], ["Ga", 0.3333, 0.1667, 0.2182], ["Ga", 0.5, 0.5, 0.2182], ["Ga", 0.6667, 0.8333, 0.2182], ["Ga", 0.5, 0.0, 0.2182], ["Ga", 0.6667, 0.3333, 0.2182], ["Ga", 0.8333, 0.6667, 0.2182], ["Ga", 0.8333, 0.1667, 0.2182], ["N", 0.1667, 0.6667, 0.2317], ["N", 0.3333, 1.0, 0.2317], ["N", 0.1667, 0.1667, 0.2317], ["N", 0.3333, 0.5, 0.2317], ["N", 0.5, 0.8333, 0.2317], ["N", 0.5, 0.3333, 0.2317], ["N", 0.6667, 0.6667, 0.2317], ["N", 0.8333, 1.0, 0.2317], ["N", 0.6667, 0.1667, 0.2317], ["N", 0.8333, 0.5, 0.2317], ["N", 0.0, 0.8333, 0.2317], ["N", 1.0, 0.3333, 0.2317], ["H", 0.3333, 1.0, 0.2531], ["H", 0.1667, 0.1667, 0.2531], ["H", 0.3333, 0.5, 0.2531], ["H", 0.5, 0.8333, 0.2531], ["H", 0.6667, 0.6667, 0.2531], ["H", 0.6667, 0.1667, 0.2531], ["H", 0.8333, 0.5, 0.2531], ["H", 0.0, 0.8333, 0.2531], ["H", 1.0, 0.3333, 0.2531], ["O", 0.3252, 0.1398, 0.8037], ["O", 0.382, 0.8066, 0.9029], ["Y", 0.3451, 0.6364, 0.8081], ["Y", 0.46, 0.3485, 0.8202], ["Y", 0.1398, 0.4916, 0.6544], ["O", 0.477, 0.3209, 0.8633], ["O", 0.2778, 0.6742, 0.8501], ["Y", 0.1758, 0.765, 0.8746], ["Y", 0.534, 0.0009, 0.721], ["O", 0.3017, 0.2442, 0.9132], ["O", 0.8035, 0.6585, 0.6267], ["O", 0.8237, 0.6772, 0.9586], ["Y", 0.9706, 0.2522, 0.9298], ["Y", 0.6782, 0.2881, 0.8824], ["O", 0.9648, 0.1759, 0.7265], ["Y", 0.1977, 0.265, 0.7144], ["O", 0.778, 0.1883, 0.9064], ["Y", 0.3346, 0.1133, 0.8808], ["O", 0.0094, 0.5224, 0.625], ["Y", 0.536, 0.2744, 0.9423], ["O", 0.5015, 0.4799, 0.9598], ["O", 0.1235, 0.5115, 0.7602], ["O", 0.0875, 0.6459, 0.9127], ["O", 0.9968, 0.775, 0.7335], ["O", 0.6174, 0.1694, 0.8411], ["Y", 0.4547, 0.0194, 0.8163], ["O", 0.1442, 0.8748, 0.9639], ["O", 0.7631, 0.8744, 0.761], ["O", 0.9954, 0.8015, 0.8582], ["O", 0.3394, 0.2437, 0.6839], ["O", 0.6381, 0.3729, 0.7971], ["Y", 0.916, 0.9481, 0.8755], ["O", 0.5021, 0.7957, 0.7112], ["O", 0.8267, 0.1926, 0.7918], ["O", 0.6567, 0.0352, 0.6794], ["O", 0.1454, 0.2894, 0.9614], ["Y", 0.8883, 0.5438, 0.9379], ["O", 0.3839, 0.4942, 0.8322], ["O", 0.2333, 0.681, 0.6843], ["Y", 0.2915, 0.6368, 0.7286], ["O", 0.8969, 0.9635, 0.8289], ["O", 0.3689, 0.4891, 0.7148], ["O", 0.491, 0.0853, 0.7634], ["O", 0.9672, 0.055, 0.9163], ["O", 0.1569, 0.1327, 0.8603], ["O", 0.7616, 0.757, 0.7035], ["Y", 0.1549, 0.8341, 0.6958], ["O", 0.3274, 0.1545, 0.6279], ["Y", 0.4856, 0.1862, 0.6585], ["Y", 0.6388, 0.651, 0.9294], ["O", 0.2613, 0.8233, 0.7372], ["O", 0.3259, 0.7182, 0.9614], ["Y", 0.7974, 0.3451, 0.8175], ["O", 0.6873, 0.4563, 0.9144], ["Zn", 0.9176, 0.6283, 0.8406], ["O", 0.3312, 0.6675, 0.6304], ["O", 0.8542, 0.4724, 0.7489], ["O", 0.4954, 0.1217, 0.9097], ["O", 0.6462, 0.8145, 0.9575], ["O", 0.9992, 0.985, 0.6275], ["Y", 0.1316, 0.0453, 0.9387], ["O", 0.9285, 0.4293, 0.6814], ["O", 0.3865, 0.9871, 0.6863], ["Y", 0.8662, 0.2173, 0.6875], ["O", 0.1537, 0.8546, 0.7936], ["O", 0.8601, 0.194, 0.6299], ["Y", 0.7508, 0.9663, 0.8], ["Y", 0.232, 0.5797, 0.9258], ["Y", 0.5939, 0.6897, 0.7371], ["Y", 0.6565, 0.9986, 0.933], ["Y", 0.8565, 0.8253, 0.6582], ["O", 0.7252, 0.358, 0.9647], ["O", 0.6077, 0.4905, 0.7355], ["Y", 0.1186, 0.9823, 0.825], ["O", 0.951, 0.6978, 0.6747], ["O", 0.8395, 0.4515, 0.8584], ["Y", 0.8183, 0.5834, 0.7115], ["O", 0.1879, 0.9401, 0.9075], ["O", 0.7249, 0.2107, 0.727], ["Zn", 0.6936, 0.034, 0.6393], ["O", 0.3301, 0.1695, 0.964], ["O", 0.6697, 0.8472, 0.6323], ["O", 0.5303, 0.8566, 0.8195], ["O", 0.6485, 0.3176, 0.6271], ["Y", 0.9231, 0.3081, 0.7533], ["O", 0.6951, 0.8225, 0.8929], ["O", 0.8169, 0.1229, 0.9625], ["Y", 0.1577, 0.1679, 0.6508], ["Y", 0.8271, 0.4926, 0.6487], ["Y", 0.2844, 0.3696, 0.8769], ["Y", 0.3181, 0.8967, 0.9383], ["Y", 0.481, 0.7412, 0.8724], ["O", 0.9551, 0.562, 0.8075], ["Y", 0.9371, 0.9447, 0.7286], ["O", 0.5002, 0.0, 0.6299], ["O", 0.0236, 0.4713, 0.9587], ["O", 0.4257, 0.5687, 0.9026], ["Y", 0.6307, 0.3213, 0.7532], ["Zn", 0.4938, 0.427, 0.698], ["O", 0.5131, 0.031, 0.9616], ["Y", 0.0424, 0.6595, 0.7679], ["O", 0.294, 0.9579, 0.848], ["O", 0.431, 0.6684, 0.7667], ["O", 0.1574, 0.0939, 0.7432], ["O", 0.1905, 0.3523, 0.6263], ["Y", 0.2657, 0.0026, 0.7615], ["O", 0.0952, 0.2961, 0.6783], ["O", 0.0425, 0.9923, 0.6857], ["Y", 0.4434, 0.8248, 0.6637], ["O", 0.6467, 0.4136, 0.6816], ["O", 0.1318, 0.3895, 0.9007], ["Zn", 0.3227, 0.3514, 0.946]]}, "structure_after_r2scan": {"lattice_angstrom": [[9.567, 5.524, 0.0], [-9.567, 5.524, 0.0], [0.0, 0.0, 47.609]], "sites_fractional": [["Ga", 0.998, 0.5004, 0.5883], ["Ga", 0.1649, 0.8318, 0.5827], ["Ga", 0.9963, 0.9962, 0.5901], ["Ga", 0.1661, 0.3357, 0.5892], ["Ga", 0.3341, 0.6687, 0.593], ["Ga", 0.328, 0.1648, 0.5904], ["Ga", 0.4991, 0.5001, 0.5828], ["Ga", 0.6652, 0.8346, 0.5929], ["Ga", 0.4992, 0.9994, 0.5919], ["Ga", 0.6631, 0.3278, 0.5902], ["Ga", 0.8278, 0.6626, 0.5901], ["Ga", 0.8407, 0.1719, 0.5916], ["N", 0.1695, 0.667, 0.5756], ["N", 0.3337, 0.0005, 0.5763], ["N", 0.1633, 0.1653, 0.576], ["N", 0.3339, 0.5044, 0.5759], ["N", 0.4988, 0.833, 0.5776], ["N", 0.4964, 0.3308, 0.5759], ["N", 0.6648, 0.6699, 0.576], ["N", 0.8311, 0.9988, 0.5768], ["N", 0.6667, 0.1636, 0.5768], ["N", 0.8279, 0.4971, 0.5757], ["N", 0.9961, 0.8288, 0.5756], ["N", 0.0009, 0.3358, 0.5752], ["Ga", 0.1675, 0.6651, 0.5344], ["Ga", 0.3358, 0.0017, 0.5346], ["Ga", 0.1659, 0.1664, 0.5353], ["Ga", 0.3317, 0.5009, 0.5346], ["Ga", 0.5002, 0.8333, 0.5364], ["Ga", 0.5, 0.3317, 0.5345], ["Ga", 0.668, 0.6696, 0.5346], ["Ga", 0.8324, 0.0002, 0.5359], ["Ga", 0.6674, 0.1658, 0.5359], ["Ga", 0.8322, 0.4993, 0.5351], ["Ga", 0.998, 0.8331, 0.5343], ["Ga", 0.9991, 0.3325, 0.5349], ["N", 0.0, 0.5, 0.5213], ["N", 0.1667, 0.8333, 0.5213], ["N", 0.0, 0.0, 0.5213], ["N", 0.1667, 0.3333, 0.5213], ["N", 0.3333, 0.6667, 0.5213], ["N", 0.3333, 0.1667, 0.5213], ["N", 0.5, 0.5, 0.5213], ["N", 0.6667, 0.8333, 0.5213], ["N", 0.5, 0.0, 0.5213], ["N", 0.6667, 0.3333, 0.5213], ["N", 0.8333, 0.6667, 0.5213], ["N", 0.8333, 0.1667, 0.5213], ["Ga", 0.0, 0.5, 0.4802], ["Ga", 0.1667, 0.8333, 0.4802], ["Ga", 0.0, 0.0, 0.4802], ["Ga", 0.1667, 0.3333, 0.4802], ["Ga", 0.3333, 0.6667, 0.4802], ["Ga", 0.3333, 0.1667, 0.4802], ["Ga", 0.5, 0.5, 0.4802], ["Ga", 0.6667, 0.8333, 0.4802], ["Ga", 0.5, 0.0, 0.4802], ["Ga", 0.6667, 0.3333, 0.4802], ["Ga", 0.8333, 0.6667, 0.4802], ["Ga", 0.8333, 0.1667, 0.4802], ["N", 0.1667, 0.6667, 0.4668], ["N", 0.3333, 1.0, 0.4668], ["N", 0.1667, 0.1667, 0.4668], ["N", 0.3333, 0.5, 0.4668], ["N", 0.5, 0.8333, 0.4668], ["N", 0.5, 0.3333, 0.4668], ["N", 0.6667, 0.6667, 0.4668], ["N", 0.8333, 1.0, 0.4668], ["N", 0.6667, 0.1667, 0.4668], ["N", 0.8333, 0.5, 0.4668], ["N", 0.0, 0.8333, 0.4668], ["N", 1.0, 0.3333, 0.4668], ["Ga", 0.1667, 0.6667, 0.4257], ["Ga", 0.3333, 1.0, 0.4257], ["Ga", 0.1667, 0.1667, 0.4257], ["Ga", 0.3333, 0.5, 0.4257], ["Ga", 0.5, 0.8333, 0.4257], ["Ga", 0.5, 0.3333, 0.4257], ["Ga", 0.6667, 0.6667, 0.4257], ["Ga", 0.8333, 1.0, 0.4257], ["Ga", 0.6667, 0.1667, 0.4257], ["Ga", 0.8333, 0.5, 0.4257], ["Ga", 0.0, 0.8333, 0.4257], ["Ga", 1.0, 0.3333, 0.4257], ["N", 0.0, 0.5, 0.4122], ["N", 0.1667, 0.8333, 0.4122], ["N", 0.0, 0.0, 0.4122], ["N", 0.1667, 0.3333, 0.4122], ["N", 0.3333, 0.6667, 0.4122], ["N", 0.3333, 0.1667, 0.4122], ["N", 0.5, 0.5, 0.4122], ["N", 0.6667, 0.8333, 0.4122], ["N", 0.5, 0.0, 0.4122], ["N", 0.6667, 0.3333, 0.4122], ["N", 0.8333, 0.6667, 0.4122], ["N", 0.8333, 0.1667, 0.4122], ["Ga", 0.0, 0.5, 0.3711], ["Ga", 0.1667, 0.8333, 0.3711], ["Ga", 0.0, 0.0, 0.3711], ["Ga", 0.1667, 0.3333, 0.3711], ["Ga", 0.3333, 0.6667, 0.3711], ["Ga", 0.3333, 0.1667, 0.3711], ["Ga", 0.5, 0.5, 0.3711], ["Ga", 0.6667, 0.8333, 0.3711], ["Ga", 0.5, 0.0, 0.3711], ["Ga", 0.6667, 0.3333, 0.3711], ["Ga", 0.8333, 0.6667, 0.3711], ["Ga", 0.8333, 0.1667, 0.3711], ["N", 0.1667, 0.6667, 0.3577], ["N", 0.3333, 1.0, 0.3577], ["N", 0.1667, 0.1667, 0.3577], ["N", 0.3333, 0.5, 0.3577], ["N", 0.5, 0.8333, 0.3577], ["N", 0.5, 0.3333, 0.3577], ["N", 0.6667, 0.6667, 0.3577], ["N", 0.8333, 1.0, 0.3577], ["N", 0.6667, 0.1667, 0.3577], ["N", 0.8333, 0.5, 0.3577], ["N", 0.0, 0.8333, 0.3577], ["N", 1.0, 0.3333, 0.3577], ["H", 0.3333, 1.0, 0.3363], ["H", 0.1667, 0.1667, 0.3363], ["H", 0.3333, 0.5, 0.3363], ["H", 0.5, 0.8333, 0.3363], ["H", 0.6667, 0.6667, 0.3363], ["H", 0.6667, 0.1667, 0.3363], ["H", 0.8333, 0.5, 0.3363], ["H", 0.0, 0.8333, 0.3363], ["H", 1.0, 0.3333, 0.3363], ["Ga", 0.0078, 0.4985, 0.9982], ["Ga", 0.1642, 0.8373, 0.9989], ["Ga", 0.9995, 0.9989, 0.0085], ["Ga", 0.1672, 0.3278, 0.9999], ["Ga", 0.3344, 0.6797, 0.9975], ["Ga", 0.3408, 0.1628, 0.0007], ["Ga", 0.4988, 0.5019, 0.9979], ["Ga", 0.6651, 0.8306, 0.9969], ["Ga", 0.5106, 0.0042, 0.9998], ["Ga", 0.6809, 0.3403, 0.9999], ["Ga", 0.8311, 0.6702, 0.9982], ["Ga", 0.8341, 0.1651, 0.0011], ["N", 0.166, 0.6703, 0.0127], ["N", 0.3384, 0.9966, 0.0137], ["N", 0.1723, 0.164, 0.0144], ["N", 0.332, 0.5039, 0.0109], ["N", 0.5051, 0.8352, 0.0131], ["N", 0.5055, 0.3374, 0.0121], ["N", 0.6639, 0.6654, 0.0124], ["N", 0.8302, 0.9948, 0.0141], ["N", 0.6722, 0.1715, 0.0144], ["N", 0.8447, 0.5095, 0.0129], ["N", 0.9967, 0.8309, 0.0145], ["N", 0.0034, 0.3315, 0.0135], ["Ga", 0.1665, 0.6669, 0.0536], ["Ga", 0.3342, 0.9988, 0.0543], ["Ga", 0.1693, 0.1683, 0.0556], ["Ga", 0.3339, 0.5019, 0.0532], ["Ga", 0.5005, 0.8333, 0.0538], ["Ga", 0.5017, 0.335, 0.0537], ["Ga", 0.6663, 0.6667, 0.0535], ["Ga", 0.83, 0.9986, 0.0553], ["Ga", 0.6666, 0.1673, 0.0547], ["Ga", 0.8358, 0.5019, 0.0538], ["Ga", 0.9995, 0.8302, 0.0553], ["Ga", 0.0004, 0.3339, 0.0543], ["N", 0.0, 0.5, 0.068], ["N", 0.1667, 0.8333, 0.068], ["N", 0.0, 0.0, 0.068], ["N", 0.1667, 0.3333, 0.068], ["N", 0.3333, 0.6667, 0.068], ["N", 0.3333, 0.1667, 0.068], ["N", 0.5, 0.5, 0.068], ["N", 0.6667, 0.8333, 0.068], ["N", 0.5, 0.0, 0.068], ["N", 0.6667, 0.3333, 0.068], ["N", 0.8333, 0.6667, 0.068], ["N", 0.8333, 0.1667, 0.068], ["Ga", 0.0, 0.5, 0.1091], ["Ga", 0.1667, 0.8333, 0.1091], ["Ga", 0.0, 0.0, 0.1091], ["Ga", 0.1667, 0.3333, 0.1091], ["Ga", 0.3333, 0.6667, 0.1091], ["Ga", 0.3333, 0.1667, 0.1091], ["Ga", 0.5, 0.5, 0.1091], ["Ga", 0.6667, 0.8333, 0.1091], ["Ga", 0.5, 0.0, 0.1091], ["Ga", 0.6667, 0.3333, 0.1091], ["Ga", 0.8333, 0.6667, 0.1091], ["Ga", 0.8333, 0.1667, 0.1091], ["N", 0.1667, 0.6667, 0.1226], ["N", 0.3333, 1.0, 0.1226], ["N", 0.1667, 0.1667, 0.1226], ["N", 0.3333, 0.5, 0.1226], ["N", 0.5, 0.8333, 0.1226], ["N", 0.5, 0.3333, 0.1226], ["N", 0.6667, 0.6667, 0.1226], ["N", 0.8333, 1.0, 0.1226], ["N", 0.6667, 0.1667, 0.1226], ["N", 0.8333, 0.5, 0.1226], ["N", 0.0, 0.8333, 0.1226], ["N", 1.0, 0.3333, 0.1226], ["Ga", 0.1667, 0.6667, 0.1637], ["Ga", 0.3333, 1.0, 0.1637], ["Ga", 0.1667, 0.1667, 0.1637], ["Ga", 0.3333, 0.5, 0.1637], ["Ga", 0.5, 0.8333, 0.1637], ["Ga", 0.5, 0.3333, 0.1637], ["Ga", 0.6667, 0.6667, 0.1637], ["Ga", 0.8333, 1.0, 0.1637], ["Ga", 0.6667, 0.1667, 0.1637], ["Ga", 0.8333, 0.5, 0.1637], ["Ga", 0.0, 0.8333, 0.1637], ["Ga", 1.0, 0.3333, 0.1637], ["N", 0.0, 0.5, 0.1771], ["N", 0.1667, 0.8333, 0.1771], ["N", 0.0, 0.0, 0.1771], ["N", 0.1667, 0.3333, 0.1771], ["N", 0.3333, 0.6667, 0.1771], ["N", 0.3333, 0.1667, 0.1771], ["N", 0.5, 0.5, 0.1771], ["N", 0.6667, 0.8333, 0.1771], ["N", 0.5, 0.0, 0.1771], ["N", 0.6667, 0.3333, 0.1771], ["N", 0.8333, 0.6667, 0.1771], ["N", 0.8333, 0.1667, 0.1771], ["Ga", 0.0, 0.5, 0.2182], ["Ga", 0.1667, 0.8333, 0.2182], ["Ga", 0.0, 0.0, 0.2182], ["Ga", 0.1667, 0.3333, 0.2182], ["Ga", 0.3333, 0.6667, 0.2182], ["Ga", 0.3333, 0.1667, 0.2182], ["Ga", 0.5, 0.5, 0.2182], ["Ga", 0.6667, 0.8333, 0.2182], ["Ga", 0.5, 0.0, 0.2182], ["Ga", 0.6667, 0.3333, 0.2182], ["Ga", 0.8333, 0.6667, 0.2182], ["Ga", 0.8333, 0.1667, 0.2182], ["N", 0.1667, 0.6667, 0.2317], ["N", 0.3333, 1.0, 0.2317], ["N", 0.1667, 0.1667, 0.2317], ["N", 0.3333, 0.5, 0.2317], ["N", 0.5, 0.8333, 0.2317], ["N", 0.5, 0.3333, 0.2317], ["N", 0.6667, 0.6667, 0.2317], ["N", 0.8333, 1.0, 0.2317], ["N", 0.6667, 0.1667, 0.2317], ["N", 0.8333, 0.5, 0.2317], ["N", 0.0, 0.8333, 0.2317], ["N", 1.0, 0.3333, 0.2317], ["H", 0.3333, 1.0, 0.2531], ["H", 0.1667, 0.1667, 0.2531], ["H", 0.3333, 0.5, 0.2531], ["H", 0.5, 0.8333, 0.2531], ["H", 0.6667, 0.6667, 0.2531], ["H", 0.6667, 0.1667, 0.2531], ["H", 0.8333, 0.5, 0.2531], ["H", 0.0, 0.8333, 0.2531], ["H", 1.0, 0.3333, 0.2531], ["O", 0.287, 0.155, 0.7973], ["O", 0.3883, 0.8433, 0.9019], ["Y", 0.2975, 0.6262, 0.807], ["Y", 0.4319, 0.36, 0.8121], ["Y", 0.1299, 0.4882, 0.6558], ["O", 0.4544, 0.3453, 0.8551], ["O", 0.2806, 0.6965, 0.8504], ["Y", 0.1813, 0.7988, 0.8749], ["Y", 0.5371, 0.9962, 0.7221], ["O", 0.3322, 0.2759, 0.9124], ["O", 0.7985, 0.6534, 0.6275], ["O", 0.8236, 0.687, 0.9596], ["Y", 0.989, 0.282, 0.9348], ["Y", 0.7147, 0.3094, 0.8865], ["O", 0.9832, 0.1851, 0.7329], ["Y", 0.195, 0.2555, 0.7153], ["O", 0.8108, 0.2097, 0.9072], ["Y", 0.3593, 0.1473, 0.8791], ["O", 0.0011, 0.5208, 0.6257], ["Y", 0.5329, 0.3191, 0.9396], ["O", 0.4906, 0.4973, 0.9574], ["O", 0.1174, 0.5248, 0.7729], ["O", 0.0842, 0.6553, 0.9099], ["O", 0.971, 0.7645, 0.7362], ["O", 0.6296, 0.1941, 0.8474], ["Y", 0.4834, 0.0629, 0.8166], ["O", 0.1462, 0.8799, 0.9624], ["O", 0.7497, 0.882, 0.7604], ["O", 0.9962, 0.8256, 0.8604], ["O", 0.333, 0.2413, 0.683], ["O", 0.593, 0.3072, 0.7984], ["Y", 0.9282, 0.9841, 0.8768], ["O", 0.4834, 0.7828, 0.7138], ["O", 0.8115, 0.2038, 0.794], ["O", 0.6545, 0.022, 0.6809], ["O", 0.1579, 0.2753, 0.9627], ["Y", 0.8982, 0.5669, 0.9384], ["O", 0.3261, 0.472, 0.827], ["O", 0.2225, 0.6741, 0.6873], ["Y", 0.2789, 0.6298, 0.7326], ["O", 0.8991, 0.9847, 0.8293], ["O", 0.3614, 0.4799, 0.7198], ["O", 0.4792, 0.0738, 0.7623], ["O", 0.9756, 0.074, 0.9187], ["O", 0.1544, 0.1502, 0.8626], ["O", 0.743, 0.7453, 0.705], ["Y", 0.1524, 0.8254, 0.7003], ["O", 0.3195, 0.1545, 0.6284], ["Y", 0.4765, 0.1829, 0.6587], ["Y", 0.6463, 0.6718, 0.927], ["O", 0.2334, 0.8007, 0.7412], ["O", 0.3282, 0.7306, 0.961], ["Y", 0.7892, 0.3637, 0.8199], ["O", 0.7028, 0.4946, 0.9127], ["Zn", 0.8998, 0.6487, 0.8436], ["O", 0.3235, 0.6687, 0.6314], ["O", 0.8504, 0.4641, 0.7496], ["O", 0.5176, 0.1638, 0.9096], ["O", 0.6579, 0.8233, 0.9581], ["O", 0.9986, 0.9763, 0.6278], ["Y", 0.15, 0.0738, 0.9383], ["O", 0.9192, 0.4076, 0.6803], ["O", 0.3816, 0.9793, 0.6882], ["Y", 0.8721, 0.1994, 0.6903], ["O", 0.1307, 0.857, 0.7956], ["O", 0.8617, 0.1818, 0.63], ["Y", 0.7494, 0.9784, 0.8006], ["Y", 0.2547, 0.627, 0.9222], ["Y", 0.5812, 0.6824, 0.7396], ["Y", 0.6896, 0.0084, 0.9329], ["Y", 0.8398, 0.8236, 0.6582], ["O", 0.7197, 0.3715, 0.9625], ["O", 0.5985, 0.4797, 0.7397], ["Y", 0.1163, 0.0023, 0.8257], ["O", 0.9461, 0.7014, 0.6776], ["O", 0.8655, 0.4747, 0.8595], ["Y", 0.8051, 0.5819, 0.7134], ["O", 0.2115, 0.973, 0.9063], ["O", 0.7317, 0.198, 0.7293], ["Zn", 0.6896, 0.0316, 0.6405], ["O", 0.3527, 0.1521, 0.9624], ["O", 0.6652, 0.8426, 0.6321], ["O", 0.5476, 0.8982, 0.8231], ["O", 0.645, 0.3163, 0.6282], ["Y", 0.9263, 0.3125, 0.7571], ["O", 0.7026, 0.8643, 0.8952], ["O", 0.8378, 0.1369, 0.9641], ["Y", 0.1438, 0.1692, 0.6508], ["Y", 0.822, 0.4893, 0.6508], ["Y", 0.296, 0.3953, 0.873], ["Y", 0.3465, 0.9441, 0.9395], ["Y", 0.4958, 0.7932, 0.8699], ["O", 0.8684, 0.5811, 0.8065], ["Y", 0.9203, 0.9375, 0.7279], ["O", 0.4968, 0.9984, 0.631], ["O", 0.0239, 0.4811, 0.9594], ["O", 0.4448, 0.6069, 0.8968], ["Y", 0.628, 0.3057, 0.7536], ["Zn", 0.4855, 0.4192, 0.7007], ["O", 0.5398, 0.0242, 0.9617], ["Y", 0.0139, 0.6623, 0.7717], ["O", 0.3063, 0.9915, 0.8454], ["O", 0.4216, 0.6678, 0.7697], ["O", 0.1588, 0.0497, 0.7307], ["O", 0.1802, 0.3515, 0.6267], ["Y", 0.2546, 0.9967, 0.7628], ["O", 0.1039, 0.3065, 0.6808], ["O", 0.973, 0.0185, 0.6842], ["Y", 0.4341, 0.821, 0.6653], ["O", 0.6386, 0.408, 0.6838], ["O", 0.1785, 0.4129, 0.9101], ["Zn", 0.3106, 0.3988, 0.938]]}, "definitions": "The barrier for holes is the channel's valence edge less the insulator's, and that for electrons is the insulator's conduction edge less the channel's. By our own rule, the glass's valence edge passes over one filled level for every 20 anions, which in oxides usually puts it 0.2 to 0.7 eV under the highest, and with nitrogen can put it further. Its conduction edge passes over up to as many empty levels that are spread over fewer than ten atoms.", "run_times": ["r²SCAN and HSE06 on the channel's crystal (4 atoms): 11 s on 16 vCPUs (Intel Xeon).", "melt, quench and vibrations of the glass with PET-MAD, 6 runs (98 atoms): 1,544 to 2,130 s each on 4 vCPUs (AMD EPYC).", "r²SCAN relaxation of the glass in the DFT code, 6 runs (98 atoms): 142 to 667 s each on 16 vCPUs (Intel Xeon).", "levels of the glass in the DFT code, once with HSE06 and twice with dielectric-dependent PBE0, 6 runs (98 atoms): 354 to 741 s each on 16 vCPUs (Intel Xeon).", "melt and quench of the insulator on the channel with PET-MAD, 10 runs (280 atoms): 936 to 2,673 s each on 16 vCPUs (AMD EPYC, Intel Xeon).", "r²SCAN relaxation of the stack in the DFT code, 10 runs (370 atoms): 285 to 1,100 s each on 16 vCPUs (Intel Xeon)."]}